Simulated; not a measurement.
{"formula": "Tl2Cu2AuBr6", "space_group": "P-1", "property": "effective masses", "method": {"name": "r²SCAN+rVV10 without spin–orbit coupling or phonons, as the bare bands' conductivity masses, averaged over each edge's carriers at 300 K", "program": "The DFT code and BoltzTraP2 26.3.1"}, "notes": ["A carrier's mass is the harmonic mean over directions.", "The distance to the next band is the least at one k-point, among the states within 0.1 eV of the edge.", "The moments are held in their order, which a real crystal may have lost at 300 K. Another order, even of nearly the same energy, can halve or double a heavy mass.", "The remaining notes are on the crystal's structure and ground state.", "r²SCAN binds monovalent Cu in halides too weakly against divalent Cu and the metal, by 0.3 to 0.5 eV for each Cu atom in our tests against measurement. So it makes the real CuCl, CuBr and CuI unstable, and halides with less Cu too stable.", "r²SCAN+rVV10 can choose the wrong magnetic order, or give one to a crystal that really has none."], "caution": "Some of these results are doubtful; see the notes after them.", "structure": {"cell": {"a": 5.96, "b": 7.301, "c": 7.692, "alpha": 116.21, "beta": 92.22, "gamma": 93.7}, "sites": [["Tl", "2i", 0.2756, 0.7976, 0.5987], ["Cu", "2i", 0.2765, 0.4798, 0.9543], ["Au", "1a", 0, 0, 0], ["Br", "2i", 0.2367, 0.2635, 0.6215], ["Br", "2i", 0.2399, 0.3539, 0.1885], ["Br", "2i", 0.2886, 0.8392, 0.1314]], "relaxed_in": "r²SCAN+rVV10", "starting_structure": "a calculated one from the Alexandria database"}, "values": {"electron_mass_mₑ": 3.0, "electron_masses_by_direction_mₑ": {"at 5° from b": 1.2, "at 23° from [101]": 9.5, "at 16° from [10−1]": 16}, "electron_density_of_states_mass_mₑ": 5.6, "effective_density_of_conduction_states_at_300_K_per_cm3": 3.3e+20, "distance_to_the_next_conduction_band_of_its_spin_eV": 1.46, "hole_mass_mₑ": 3.9, "hole_masses_by_direction_mₑ": {"at 10° from b": 2.7, "at 6° from the normal to the bc plane": 3.4, "at 9° from the normal to the ab plane": 9.3}, "hole_density_of_states_mass_mₑ": 4.2, "effective_density_of_valence_states_at_300_K_per_cm3": 2.2e+20, "distance_to_the_next_valence_band_of_its_spin_eV": 0.08}, "ground_state": {"method": "r²SCAN+rVV10", "program": "dft", "energy_above_hull_meV_per_atom": 76, "magnetic_order": "antiferromagnetic"}, "notes_on_the_results": {"notes": ["The gap of these bands, 0.20 eV, is well under HSE06's, 0.84, so their edges may be other states than the real ones, or have other shapes.", "The magnetic cell is twice as large as the crystal's primitive cell. That folds the bands, so the next band can be the same one, brought from another wavevector.", "The remaining notes are on the crystal's structure and ground state.", "The crystal's relaxation began in space group C2/m with 11 atoms in the primitive cell, and didn't keep that symmetry.", "In r²SCAN+rVV10, a gap as narrow as this crystal's is often half the real one, or less."], "on_the_method": {"known_error": "We have no test on magnets or on bands as narrow as its electrons' and holes', whose masses depend strongly on the functional, and whose real carriers often hop as small polarons."}}, "run_times": {"this_property": ["r²SCAN+rVV10 single point with band energies, 6 runs (22 atoms, 192 k-points, spin-polarised): from 44 s (bands at 50 k-points) to 3.8 min (bands at 320 k-points) on 16 vCPUs, summing to 11 min.", "BoltzTraP2, band interpolation and Boltzmann transport (22 atoms, 12 bands, 575 irreducible k-points): 6 s on 4 vCPUs (AMD EPYC).", "Together these used 2.9 vCPU-hours."]}}